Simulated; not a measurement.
{"formula": "Ba3Al4O9", "space_group": "P-1", "property": "point defect", "of": {"defect": "K on Ba's site", "site": ["Ba", "2i", 0.3032, 0.2176, 0.4627]}, "method": {"name": "HSE06 supercell at one k-point, with the atoms held where r²SCAN left them after a search in PBEsol, and corrected for its size", "program": "VASP 6.6.1, with our DFT code for the band gap and the permittivities, and pydefect 0.10.1 for the correction", "known_error": "Only two deep acceptors' levels were checked, which were 0.06 and 0.13 eV deeper than measured; it binds localised holes less deeply than our study in r²SCAN, by up to 2 eV in the widest gaps."}, "notes": ["Charges from +1 to −1 were calculated, in a supercell of 96 atoms whose images lie 12.1 Å apart. There, at one mean-value k-point, away from Γ, VASP relaxed twelve defect structures with PBEsol, and then, with r²SCAN, the best at each charge that the defect held. A relaxation stops, often at its first step in the second functional, once it is predicted to gain under 4 meV more in the first or 8 meV in the second, and that gain is counted. One that runs out of steps may have up to 50 meV left. The size correction (after Kumagai and Oba) uses a static permittivity of 8.7 to 10.1 by axis. Of three sites it is on the one that is lowest at a charge of −1, by 0.17 and 0.21 eV in PBEsol. Its other charges were started only there, and on another site its levels may differ.", "Only the nearest neighbours are listed, so longer bonds may be left out.", "The remaining notes are on the crystal's structure and ground state.", "The gap in r²SCAN is typically 20 to 30% too narrow, by our tests."], "caution": "Some of these results are doubtful; see the notes after them.", "values": {"host_band_gap_eV": 5.42, "stable_charges": [0, -1], "further_charges_may_be_stable": true, "transition_levels": [{"charges": "0/-1", "above_valence_band_eV": 0.91, "below_conduction_band_eV": 4.51}]}, "structure": {"cell": {"a": 6.934, "b": 8.154, "c": 9.764, "alpha": 85.05, "beta": 73.61, "gamma": 73.7}, "sites": [["Ba", "2i", 0.0485, 0.0545, 0.1945], ["Ba", "2i", 0.1764, 0.5607, 0.1523], ["Ba", "2i", 0.3032, 0.2176, 0.4627], ["Al", "2i", 0.2607, 0.7221, 0.433], ["Al", "2i", 0.3338, 0.5581, 0.7323], ["Al", "2i", 0.414, 0.1848, 0.8057], ["Al", "2i", 0.4339, 0.8225, 0.9112], ["O", "2i", 0.0386, 0.7902, 0.371], ["O", "2i", 0.2044, 0.6995, 0.6196], ["O", "2i", 0.2317, 0.382, 0.7913], ["O", "2i", 0.2809, 0.0292, 0.8796], ["O", "2i", 0.2953, 0.6813, 0.8825], ["O", "2i", 0.3101, 0.2308, 0.1939], ["O", "2i", 0.3985, 0.5183, 0.3546], ["O", "2i", 0.4162, 0.7982, 0.0947], ["O", "2i", 0.4236, 0.8656, 0.3731]], "relaxed_in": "r²SCAN", "starting_structure": "a guess, made by putting other elements into another crystal's structure, and relaxing or resizing it with learned potentials"}, "ground_state": {"method": "r²SCAN", "program": "our DFT code", "energy_above_hull_meV_per_atom": 0, "magnetic_order": "none"}, "notes_on_the_results": {"notes": ["VASP then ran HSE06 on two of the defect's structures and on the perfect cell, with the atoms held. Those are the states that were stable in r²SCAN or might become so, and the hybrid hasn't tested any other charge. The valence-band top is the perfect cell's highest level, moved by r²SCAN's step from its k-point to the true top, and the gap of 5.4 eV is HSE06's by our DFT code.", "As the Fermi level rises through the gap, the defect's charge goes from 0 to −1. (0/−1) lies 0.91 eV above the valence-band top and 4.51 eV below the conduction-band bottom. No positive state was found to be stable in the gap (but no starting structure put a second hole into the first one's distortion).", "Counting from the valence-band top, the study from r²SCAN's energies, in the same gap, has (0/−1) at 1.66 eV. That study's energy at a charge of 0 isn't plain r²SCAN's, whose self-interaction tends to spread a carrier. The trapped hole's energy is taken from its orbital, as calculated in the same structure without that carrier.", "At a charge of −1, it has 5 O at 2.58 to 3.00 Å, where Ba had 5 O at 2.48 to 2.89 Å. At a charge of 0, with one unpaired electron and 84% of the atoms' spin on one O, it has 5 O at 2.65 to 2.96 Å, where Ba had 5 O at 2.48 to 2.89 Å.", "With self-interaction taken out, the study in r²SCAN traps a hole 1.66 eV from the valence-band top, at a charge of 0. Methods can differ by half an eV or more on such a carrier, even on one structure.", "HSE06 often makes so wide a gap too narrow, by a few tenths of an eV or, in the widest, by over 2 eV, so levels may lie further from one edge or both than is given, and one just inside the true gap may be missed."]}, "run_times": {"this_property": ["Our DFT code, r²SCAN single point (32 atoms, 24 k-points): 9 s on 16 vCPUs (AMD EPYC).", "Our DFT code, HSE06 single point with band energies (32 atoms, 12 k-points, bands at 1 k-point): 2.8 min on 16 vCPUs (AMD EPYC).", "Our DFT code, r²SCAN single point with band energies (32 atoms, 48 k-points, bands at 4 k-points): 15 s on 16 vCPUs (AMD EPYC).", "Our DFT code, r²SCAN DFPT Γ-point phonons, permittivity and Born charges with their ground state (32 atoms, 24 k-points, further k-points of its own for the field's response): 89 s on 16 vCPUs (AMD EPYC).", "pydefect, finite-size charge corrections, 21 runs: 2 to 3 s each on 4 vCPUs (AMD EPYC), summing to 54 s.", "Its runs, timed or not, include those on the perfect crystal, and the semilocal search for the defect's structures."]}}